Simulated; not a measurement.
{"material": "amorphous SiO₂/largely crystalline HfO₂ with an oxide layer of 75% Sc and 25% C", "family": "dipole layers between amorphous silica and largely crystalline hafnia", "design": {"dopant": "Sc", "codopant": "C", "share": 25}, "added_cations_1e14_per_cm2": {"C": 1.81, "Sc": 5.44}, "method": "Learned potentials made this structure. NEP89 quenched the two films, and PET-MAD relaxed them, and then, with every mass set to 25 u, melted the middle of the stack at 5000 K, held it at 3200 K for 4.5 ps, cooled it to 1400 K in 9 ps and then to 100 K, and relaxed it. r²SCAN at 500 eV (PAW, Γ point, dipole correction) then relaxed it for up to 12 steps, towards 0.12 eV/Å. Atoms tagged 0 stayed where the potentials put them, and those tagged 2 moved as one body. The undoped stacks' and crystalline oxides' values were calculated beforehand in the DFT code, with the same PAW files. A threshold shift is the vacuum step of a blank, which is the same stack with a layer of HfO₂, less this stack's. In trials with C alone, no chain of bonds joined the silica to the hafnia in 12 of 16 cells. The shift of such a cell is that of two separate faces with the oxide between them, and not of a bonded gate stack. About half of the carbon was free CO₂.", "check_against_measurements": "This method missed its check: for six elements, differences between mean shifts were 0.32 V off, where 0.25 was allowed and predicting no change gives 0.44. That supports a large change's direction, and not its size. The other quantities are unchecked. No measured shift was compared for C. Measured with Sc alone, in other stacks: −0.05 V for a whole film of its oxide, with fixed charge taken out (Adachi et al., ECS Transactions 11(4), 157, 2007).", "limits": "There is no silicon channel, gate metal or fixed charge, and the layer was put at the interface by hand. The potentials have no explicit long-range electrostatics. PET-MAD's energies favour large dipoles more than r²SCAN's do, so it probably exaggerates differences between layers. The slab's free faces can set its gap. The melt's height is fixed by an assumed volume for each oxide, which the added thickness mostly repeats.", "note": "This is one small glass. Its step scatters from glass to glass by 0.6 to 1.2 V, depending on the layer, so only the mean of many is a prediction. A state's shares are as the DFT code divides it among the atoms, and another division would give other shares.", "zero_of_the_shifts": "The blank only adds HfO₂ to HfO₂, which should shift nothing, yet its vacuum step lies 0.26 ± 0.05 V from that of the stack with no layer, for an unknown cause. So the zero of these shifts is unsure by about that much, and those from the blank were mostly more negative than the measured ones. This layer's mean shift is negative from the blank and positive from the stack with no layer, so the calculation doesn't show which way it moves a threshold.", "threshold_shift_of_all_cells_V": {"mean": -0.112, "standard_error": 0.085, "cells": 128, "mean_from_the_stack_with_no_layer": 0.152}, "r2SCAN": {"vacuum_step_hafnia_less_silica_eV": -2.593, "slab_gap_eV": 3.441, "highest_filled_state_shares": {"Si": 0.03, "O": 0.95, "Hf": 0.0, "Sc": 0.02, "C": 0.0}, "lowest_empty_state_shares": {"Si": 0.0, "O": 0.4, "Hf": 0.6, "Sc": 0.0, "C": 0.0}, "threshold_shift_V": 1.174, "largest_force_left_eV_per_angstrom": 0.235, "dopants": {"C": {"effective_coordination_number": 2.49, "oxygen_bond_angstrom": 1.221, "share_of_its_oxygens_on_Si": 0.2, "share_of_its_oxygens_on_Hf": 0.4}, "Sc": {"effective_coordination_number": 4.54, "oxygen_bond_angstrom": 2.058, "share_of_its_oxygens_on_Si": 0.39, "share_of_its_oxygens_on_Hf": 0.61}}, "Si_O_Si_bridges": 40, "oxygens_on_one_Si": 17, "O_O_bonds": 0}, "structure_from_the_learned_potentials": {"cell_angstrom": [10.5, 10.5, 29.0], "elements": "Si O O Si Si Si Si O O Si Si O Si O O O O O O Si O O Si O O O O Si O Si O Si O O O O O O Si O O O Si O Si O Si Si O Si O Si Si O O Si O O O O O O O Si O Si O O O O O O O O O Hf Hf Hf O O O Hf O Hf O Hf O Hf Hf Hf O O O Hf O O Hf Hf O O Hf Hf O O O Hf O O Hf O O Hf O O O O O Hf Hf O O Hf O O Hf O O Hf Hf O O O O O O O O O O O Hf O O O O O O O O Sc Sc O Sc C O O Sc Sc O C O O O O Sc", "tags": "000110000011010101110110011001011111011101001111100011011110010010101010121212222212222122112112112121211122111211212122112212222111211211211122111111111111111111111", "positions_angstrom": [[0.76, 0.581, 5.845], [4.452, 4.374, 8.011], [8.65, 3.185, 6.734], [5.853, 1.552, 18.814], [9.903, 4.588, 10.51], [4.683, 7.5, 6.545], [5.706, 1.906, 5.938], [0.191, 9.733, 6.552], [2.17, 0.05, 5.193], [8.631, 1.666, 6.145], [6.149, 7.026, 10.456], [4.549, 7.03, 10.228], [9.533, 9.768, 7.694], [9.51, 0.547, 11.326], [4.379, 6.017, 5.932], [0.255, 1.912, 13.344], [1.183, 1.844, 6.77], [1.432, 10.285, 11.28], [8.288, 6.576, 13.477], [6.729, 1.806, 12.441], [5.341, 3.475, 5.673], [5.596, 10.069, 9.296], [7.652, 5.467, 12.528], [3.704, 10.429, 7.448], [3.813, 7.754, 7.9], [4.39, 9.562, 11.673], [0.45, 5.804, 10.803], [9.352, 4.511, 7.338], [2.787, 3.875, 6.034], [1.715, 6.779, 16.352], [4.206, 8.718, 5.554], [9.771, 1.965, 12.07], [10.286, 10.003, 9.083], [4.686, 1.699, 15.54], [8.225, 2.359, 12.487], [5.551, 2.77, 11.806], [7.197, 1.58, 5.395], [6.682, 8.445, 10.983], [3.235, 4.303, 9.098], [2.325, 6.749, 17.959], [8.646, 0.603, 7.388], [2.235, 3.569, 18.07], [1.56, 3.396, 6.982], [2.054, 3.38, 8.527], [3.241, 7.194, 9.286], [2.192, 10.364, 17.82], [0.949, 7.339, 11.122], [4.084, 2.385, 11.084], [1.979, 7.937, 9.928], [7.62, 7.162, 7.693], [9.89, 1.242, 5.152], [4.726, 0.668, 8.478], [5.764, 9.775, 10.915], [3.656, 3.904, 10.613], [8.622, 8.436, 7.69], [10.491, 9.919, 10.69], [7.044, 6.682, 9.148], [4.108, 1.575, 9.68], [6.682, 7.912, 16.494], [9.582, 4.357, 8.934], [0.354, 4.46, 6.703], [10.159, 8.344, 11.046], [4.675, 0.869, 5.218], [4.265, 4.461, 6.387], [6.631, 0.452, 11.608], [3.661, 10.243, 5.823], [2.593, 5.751, 9.054], [8.454, 5.859, 7.109], [1.825, 7.569, 12.447], [5.608, 1.663, 7.555], [10.359, 3.143, 11.091], [6.298, 7.531, 6.806], [2.325, 1.602, 19.738], [6.529, 1.577, 23.846], [7.645, 5.211, 19.48], [5.091, 1.576, 22.32], [6.038, 4.675, 18.206], [10.346, 5.071, 22.316], [6.203, 10.325, 22.033], [8.974, 5.07, 23.784], [3.677, 6.831, 21.84], [10.341, 1.575, 22.317], [5.477, 6.322, 14.512], [5.088, 8.577, 22.326], [3.675, 10.329, 21.838], [7.676, 10.324, 23.418], [8.935, 3.316, 21.832], [3.63, 6.845, 19.665], [7.679, 6.824, 23.418], [7.68, 3.321, 23.416], [2.882, 6.453, 15.322], [0.93, 8.16, 16.358], [3.718, 8.581, 23.798], [0.866, 5.079, 18.581], [7.655, 8.393, 19.266], [8.929, 6.826, 21.833], [3.412, 10.347, 19.661], [0.823, 8.708, 18.335], [1.277, 8.576, 23.845], [10.083, 5.054, 20.233], [2.426, 6.826, 23.422], [8.826, 3.394, 19.706], [6.212, 3.324, 22.025], [5.236, 6.8, 18.375], [8.696, 2.194, 15.917], [3.45, 3.369, 19.727], [0.962, 3.323, 22.025], [6.535, 5.072, 23.846], [2.806, 4.102, 16.012], [2.072, 2.072, 16.056], [4.145, 8.73, 16.864], [2.428, 3.323, 23.419], [4.39, 4.883, 16.86], [2.332, 5.171, 19.991], [0.955, 6.825, 22.032], [4.832, 8.715, 20.042], [0.953, 10.327, 22.032], [8.784, 6.83, 19.75], [2.424, 10.327, 23.422], [8.97, 8.576, 23.788], [7.013, 0.28, 18.803], [8.813, 10.254, 19.673], [3.719, 1.576, 23.794], [3.684, 3.322, 21.836], [5.974, 8.828, 18.107], [6.204, 6.826, 22.034], [1.282, 5.073, 23.845], [10.34, 8.576, 22.318], [5.095, 5.073, 22.321], [10.207, 6.836, 18.35], [8.548, 4.951, 11.308], [10.068, 8.626, 20.185], [8.926, 10.326, 21.831], [7.09, 2.747, 18.891], [4.974, 1.474, 20.25], [6.53, 8.575, 23.848], [2.312, 8.606, 19.755], [10.144, 10.351, 18.197], [1.277, 1.579, 23.846], [9.636, 1.566, 20.192], [3.5, 0.003, 16.157], [4.837, 4.973, 20.125], [3.723, 5.074, 23.79], [8.969, 1.57, 23.791], [4.856, 2.858, 18.273], [6.259, 5.939, 11.68], [9.366, 4.199, 14.968], [7.166, 5.071, 16.711], [5.416, 10.243, 14.935], [4.993, 4.865, 13.275], [2.64, 9.412, 12.493], [4.797, 0.321, 18.08], [7.388, 6.39, 15.238], [5.487, 0.989, 14.817], [3.191, 1.727, 12.206], [3.327, 3.809, 14.132], [4.672, 6.866, 16.221], [2.129, 1.873, 13.844], [2.614, 10.391, 14.393], [9.015, 3.195, 15.43], [6.332, 1.601, 14.044], [1.036, 5.262, 16.429], [6.881, 4.407, 13.512], [10.202, 3.366, 18.26], [1.143, 1.739, 17.952]]}, "structure_after_r2SCAN": {"cell_angstrom": [10.5, 10.5, 29.0], "elements": "Si O O Si Si Si Si O O Si Si O Si O O O O O O Si O O Si O O O O Si O Si O Si O O O O O O Si O O O Si O Si O Si Si O Si O Si Si O O Si O O O O O O O Si O Si O O O O O O O O O Hf Hf Hf O O O Hf O Hf O Hf O Hf Hf Hf O O O Hf O O Hf Hf O O Hf Hf O O O Hf O O Hf O O Hf O O O O O Hf Hf O O Hf O O Hf O O Hf Hf O O O O O O O O O O O Hf O O O O O O O O Sc Sc O Sc C O O Sc Sc O C O O O O Sc", "tags": "000110000011010101110110011001011111011101001111100011011110010010101010121212222212222122112112112121211122111211212122112212222111211211211122111111111111111111111", "positions_angstrom": [[0.76, 0.581, 5.845], [4.452, 4.374, 8.011], [8.65, 3.185, 6.734], [5.498, 1.778, 18.594], [9.901, 4.611, 10.5], [4.683, 7.5, 6.545], [5.706, 1.906, 5.938], [0.191, 9.733, 6.552], [2.17, 0.05, 5.193], [8.631, 1.666, 6.145], [6.122, 7.048, 10.428], [4.518, 7.065, 10.236], [9.533, 9.768, 7.694], [9.472, 0.575, 11.304], [4.379, 6.017, 5.932], [0.161, 1.945, 13.328], [1.183, 1.844, 6.77], [1.399, 10.321, 11.25], [8.194, 6.64, 13.423], [6.717, 1.819, 12.394], [5.341, 3.475, 5.673], [5.566, 10.042, 9.284], [7.611, 5.491, 12.487], [3.704, 10.429, 7.448], [3.813, 7.754, 7.9], [4.427, 9.627, 11.715], [0.437, 5.834, 10.796], [9.352, 4.511, 7.338], [2.787, 3.875, 6.034], [1.365, 6.981, 16.086], [4.206, 8.718, 5.554], [9.725, 2.001, 12.026], [10.281, 10.014, 9.077], [4.536, 1.909, 15.136], [8.184, 2.433, 12.427], [5.51, 2.793, 11.838], [7.197, 1.58, 5.395], [6.666, 8.447, 10.998], [3.226, 4.326, 9.076], [1.957, 6.966, 17.704], [8.646, 0.603, 7.388], [1.893, 3.804, 17.799], [1.56, 3.396, 6.982], [2.054, 3.38, 8.527], [3.218, 7.211, 9.274], [1.855, 10.556, 17.59], [0.92, 7.371, 11.108], [4.08, 2.425, 11.039], [1.962, 7.962, 9.922], [7.62, 7.162, 7.693], [9.89, 1.242, 5.152], [4.726, 0.668, 8.478], [5.771, 9.792, 10.897], [3.681, 3.958, 10.597], [8.622, 8.436, 7.69], [10.457, 9.946, 10.677], [7.03, 6.697, 9.141], [4.134, 1.606, 9.659], [6.348, 7.985, 16.293], [9.582, 4.357, 8.934], [0.354, 4.46, 6.703], [10.13, 8.376, 11.044], [4.675, 0.869, 5.218], [4.265, 4.461, 6.387], [6.65, 0.511, 11.494], [3.661, 10.243, 5.823], [2.573, 5.767, 9.044], [8.454, 5.859, 7.109], [1.787, 7.613, 12.435], [5.608, 1.663, 7.555], [10.365, 3.165, 11.073], [6.298, 7.531, 6.806], [1.966, 1.826, 19.468], [6.115, 1.806, 23.593], [7.284, 5.44, 19.275], [4.677, 1.805, 22.068], [5.705, 4.884, 17.988], [9.933, 5.301, 22.063], [5.789, 10.554, 21.781], [8.56, 5.299, 23.532], [3.264, 7.061, 21.588], [9.927, 1.805, 22.064], [5.192, 6.41, 14.29], [4.675, 8.806, 22.073], [3.262, 10.558, 21.585], [7.262, 10.554, 23.165], [8.522, 3.545, 21.58], [3.261, 7.071, 19.398], [7.265, 7.053, 23.166], [7.266, 3.55, 23.163], [2.567, 6.619, 15.109], [0.58, 8.362, 16.091], [3.304, 8.81, 23.545], [0.504, 5.298, 18.313], [7.307, 8.625, 19.003], [8.515, 7.055, 21.581], [3.044, 10.548, 19.419], [0.473, 8.919, 18.057], [0.863, 8.806, 23.592], [9.722, 5.285, 19.979], [2.013, 7.055, 23.17], [8.478, 3.62, 19.454], [5.798, 3.553, 21.772], [4.893, 7.005, 18.16], [8.717, 2.072, 15.808], [3.082, 3.597, 19.465], [0.549, 3.553, 21.772], [6.121, 5.301, 23.593], [2.525, 4.355, 15.773], [1.954, 2.206, 15.882], [3.801, 8.913, 16.698], [2.014, 3.553, 23.167], [4.095, 5.117, 16.629], [1.961, 5.393, 19.734], [0.542, 7.055, 21.779], [4.46, 8.941, 19.798], [0.54, 10.556, 21.779], [8.42, 7.059, 19.49], [2.01, 10.556, 23.169], [8.556, 8.805, 23.536], [6.663, 0.518, 18.553], [8.458, 10.478, 19.408], [3.305, 1.806, 23.542], [3.271, 3.552, 21.584], [5.64, 9.031, 17.816], [5.79, 7.056, 21.782], [0.869, 5.302, 23.593], [9.926, 8.806, 22.065], [4.682, 5.302, 22.069], [9.84, 7.056, 18.094], [8.554, 4.962, 11.32], [9.7, 8.85, 19.937], [8.512, 10.556, 21.579], [6.723, 2.968, 18.723], [4.601, 1.707, 20.014], [6.116, 8.804, 23.596], [1.936, 8.808, 19.51], [9.8, 10.567, 17.95], [0.863, 1.808, 23.594], [9.261, 1.788, 19.956], [3.283, 0.267, 16.014], [4.458, 5.186, 19.887], [3.309, 5.304, 23.538], [8.556, 1.8, 23.538], [4.509, 3.071, 18.019], [6.238, 5.916, 11.602], [9.266, 4.079, 14.779], [6.92, 5.138, 16.543], [5.404, 10.415, 15.266], [4.882, 4.884, 13.098], [2.629, 9.444, 12.425], [4.438, 0.564, 17.877], [7.088, 6.435, 15.05], [5.451, 1.086, 14.783], [3.132, 1.767, 12.098], [3.115, 3.965, 13.946], [4.366, 7.083, 15.962], [2.061, 1.997, 13.686], [2.549, 10.502, 14.237], [8.977, 3.073, 15.273], [6.405, 1.442, 13.979], [0.681, 5.474, 16.177], [6.787, 4.511, 13.523], [9.874, 3.566, 18.03], [0.829, 1.935, 17.677]]}, "run_times": ["melt and quench of 2 cells with the learned potential PET-MAD, 64 runs (165 atoms): 2,082 to 5,912 s each on 4 vCPUs (AMD EPYC, Intel Xeon).", "r²SCAN relaxation, 128 runs (165 atoms): 123 to 1,053 s each on 16 vCPUs (AMD EPYC, Intel Xeon).", "HSE06 single point, 4 runs (165 atoms): 531 to 640 s each on 16 vCPUs (AMD EPYC, Intel Xeon)."]}